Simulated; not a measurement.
{"formula": "MnRhAsO6", "space_group": "P-31c", "property": "orbital make-up of the electronic states", "method": {"name": "r²SCAN+U (U = 1.7 eV on Mn), with Löwdin's projections of the states", "program": "our DFT code", "known_error": "In our tests on eleven compounds of Cr to Ni, VASP's U, which acts on other orbitals than our DFT code's, gave the d states 1 to 9 points more of the valence edge, in one made the lowest empty state another band's, and moved the d states' centre up by up to 0.4 eV and the anion's p down by up to 0.6 in the five where those were compared, while another choice of orbitals often changes a share by 10 to 60% of itself."}, "notes": ["Our DFT code projects the states on free atoms' orbitals, made orthogonal by Löwdin's method, and our own script averages over energy, so counts and shares are approximate.", "A shell's centre is the mean energy of the middle 80% of its filled states, over all its element's atoms, and its marks are the means around their 10% and 90% points. Its count includes its share of the bonds, so a formally empty shell has one too.", "What a shell has below the lowest energy that is counted, as in the 2s bands of N, O and F, is left out, so its count can be short.", "Energies are from the Fermi level, and states are counted down to −12 eV, or −17 for As 4s. A shell may have gaps between its marks, so its centre is a mean and needn't be a level. Weight in a distant band can pull a mark far out, and the centre too.", "The U lowers the filled states of the shell that it acts on and raises the empty ones, so these figures depend on its size.", "Densities of states are of both spins, and are converged to about 5%, except beside narrow peaks and in dips. Those at the Fermi level are averaged over about 0.1 eV, so beside a steep edge they take in its tail.", "The rest of the states lies in shells that aren't named, such as most elements' outer s, or in no orbital, as between the atoms. Most metals' empty p shells aren't projected on, so their neighbours' counts and shares take in part of that weight.", "The remaining notes are on the crystal's structure and ground state.", "r²SCAN+U can choose the wrong magnetic order, or give one to a crystal that really has none."], "caution": "The crystal's structure or ground state is in some doubt; see the notes after the results.", "values": {"filled_shells": {"Mn 3d": {"electrons_per_atom": 4.9, "centre_eV": -3.48, "lower_mark_eV": -5.8, "upper_mark_eV": -0.9}, "Rh 4d": {"electrons_per_atom": 6.9, "centre_eV": -3.6, "lower_mark_eV": -7.1, "upper_mark_eV": -0.6}, "As 4s": {"electrons_per_atom": 0.7, "centre_eV": -10.11, "lower_mark_eV": -10.7, "upper_mark_eV": -4.5}, "As 4p": {"electrons_per_atom": 1.1, "centre_eV": -6.7, "lower_mark_eV": -7.6, "upper_mark_eV": -3.6}, "O 2p": {"electrons_per_atom": 4.9, "centre_eV": -4.04, "lower_mark_eV": -7.3, "upper_mark_eV": -1.3}}, "states_at_the_fermi_level_per_eV_per_atom": 0.41, "mean_states_per_eV_per_atom_in_ranges_from_the_fermi_level": {"−1.5 to 0 eV": 0.49, "−0.3 to 0 eV": 0.31, "0 to 0.3 eV": 0.4, "0 to 1.5 eV": 0.15}, "shares_at_the_fermi_level_percent": {"O 2p": 47, "Rh 4d": 32, "Mn 3d": 17, "As 4p": 1, "the rest": 3}, "states_at_the_fermi_level_per_eV_per_atom_of_its_element": {"Mn 3d": 0.62, "Rh 4d": 1.18, "As 4s": 0.015, "As 4p": 0.029, "O 2p": 0.29}}, "structure": {"cell": {"a": 4.938, "c": 8.734}, "sites": [["Mn", "2b", 0, 0, 0], ["Rh", "2c", "1/3", "2/3", 0.25], ["As", "2d", "2/3", "1/3", 0.25], ["O", "12i", 0.0186, 0.3624, 0.6328]], "relaxed_in": "r²SCAN+U (U = 1.7 eV on Mn)", "starting_structure": "a calculated one from the Alexandria database"}, "ground_state": {"method": "r²SCAN+U", "program": "our DFT code", "energy_above_hull_meV_per_atom": 93, "magnetic_order": "ferrimagnetic", "kind_of_order_is_decided_in_this_method": false}, "notes_on_the_results": {"notes": ["Within 1.5 eV of the Fermi level the density of states, per eV and atom and averaged over about 0.1 eV, is highest (0.86) at −0.80 eV. It stays above half of that from −1.03 to −0.38 eV. Within 1.5 eV of the Fermi level it is lowest (0.000) at the upper end of that range.", "The remaining notes are on the crystal's structure and ground state.", "The electrons with a U may settle in several states, and this is the lowest that a search found in this cell.", "The crystal comes out as a metal with its U, which suits insulators: a U favours moments, and an order of charges or orbitals that would open a gap can be missed.", "The ground state leaves out spin–orbit coupling, which is strong on Rh, and can change or remove the moments, and with them the order and any gap."]}, "run_times": {"this_property": ["Our DFT code, r²SCAN+U single point with density of states (18 atoms, 256 k-points, 1,800-point k-mesh for the density of states, spin-polarised): 54 s on 16 vCPUs (AMD EPYC)."]}}